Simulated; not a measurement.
{"formula": "FePd6Au3", "space_group": "P2_1/m", "property": "Bader charges", "method": {"name": "r²SCAN, with Bader's analysis of the density", "program": "our DFT code", "known_error": "In our tests on over 100 crystals, our DFT code's and VASP's mean charges of an element differed by 0.01 e in the median, and by about 0.3 e at most, in perchlorates, where our DFT code's match a calculation with all the electrons."}, "notes": ["Sites are numbered by element in the order of the structure's list, and are given only where an element's atoms differ by 0.05 e or more.", "A Bader charge is not an oxidation state: in a salt it's usually smaller, and in an alloy it also counts how the atoms share the space.", "Our own script averages the atoms' charges, and gives any maximum of the density on a bond between two like atoms of a non-metal or metalloid to those atoms.", "Electrons between the atoms, as in an electride, count as an atom's unless the density has a maximum there.", "The values leave out spin–orbit coupling.", "The remaining notes are on the crystal's structure and ground state.", "r²SCAN puts the magnetic metals Cr, Fe and Co too low in energy beside many of their compounds, so one that has been made can seem unstable, most of all where that element is among its competing phases.", "r²SCAN can give a metal moments that are too large, or that the real one lacks, and can choose the wrong order."], "values": {"mean_charges_e": {"Fe": 0.86, "Pd": -0.09, "Au": -0.11}, "charges_of_unlike_sites_e": {"Pd1": -0.2, "Pd2": -0.04, "Pd3": 0.05, "Pd4": -0.18, "Pd5": -0.1, "Pd6": -0.05}, "mean_basin_volumes_Å3": {"Fe": 10.5, "Pd": 15.4, "Au": 17.4}}, "structure": {"cell": {"a": 8.691, "b": 4.008, "c": 8.901, "beta": 92.1}, "sites": [["Fe", "2e", 0.0571, 0.25, 0.3855], ["Pd", "2e", 0.1289, 0.25, 0.6796], ["Pd", "2e", 0.3407, 0.25, 0.3014], ["Pd", "2e", 0.5515, 0.25, 0.8999], ["Pd", "2e", 0.7757, 0.25, 0.5065], ["Pd", "2e", 0.8506, 0.25, 0.8014], ["Pd", "2e", 0.9533, 0.25, 0.1078], ["Au", "2e", 0.2469, 0.25, 0.9957], ["Au", "2e", 0.4482, 0.25, 0.5975], ["Au", "2e", 0.6538, 0.25, 0.207]], "relaxed_in": "r²SCAN", "starting_structure": "a guess, made by putting other elements into another crystal's structure, and relaxing or resizing it with learned potentials"}, "ground_state": {"method": "r²SCAN", "program": "our DFT code", "energy_above_hull_meV_per_atom": 6, "magnetic_order": "ferromagnetic"}, "run_times": {"this_property": ["Our DFT code, r²SCAN single point with Bader charges (20 atoms, 288 k-points, spin-polarised): 3.4 min on 16 vCPUs (Intel Xeon)."]}}